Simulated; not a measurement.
{"subject": "Segregation of O as an interstitial to the metastable form of the coincidence interface of Al-terminated θ-CuAl2(001) with N-terminated WC-type TaN(0001)", "series": ["Guests as interstitials at the metastable form of the coincidence interface of Al-terminated θ-CuAl2(001) with N-terminated WC-type TaN(0001), in which the guest changes", "O as an interstitial at the interfaces of CuAl2 (θ phase), in which the other material or the faces that meet changes"], "method": "Plane-wave PAW r²SCAN, at a cutoff of 540 eV, with no spin–orbit coupling, zero-point energy or entropy. The periodic cell has 210 sites and one guest for every 1.08 nm² of the interface, 8.5 Å from its images. Its size is fixed, and its second interface, whose atoms are held, is 13.9 Å away across the CuAl2. The learned potential PET-MAD proposed forms at the interface from 66 starts. r²SCAN relaxed 7 of those forms, mostly the likeliest to be lowest. The perfect crystal, in a cell of 96 sites, was searched likewise. The potential also started the guest on the host's sites, with that atom pushed into a hole or onto the face, and in further holes. Forms that DFT found lower from those are included. Throughout, the perfect crystal included, the guest is an added atom. It may prefer another sort of site, which isn't compared here. A guest beside a vacancy wasn't tried, and a large one may lie lower there. Nor was it tried on the sites of the TaN or inside that, where it may lie lower. Relaxations ran to 0.015 eV/Å, looser than the program's default, on 4 k-points with a Gaussian smearing of 0.25 eV. Each energy is a single point on 24 k-points, at a smearing of 0.15 eV, with a search for lower electronic states, extrapolated to no smearing. In those the program solves a few k-points and interpolates to the rest, which isn't its default, and the search's trials take a coarser mesh. The other cells' meshes are about as dense. The other methods are such single points on r²SCAN's lowest structures, scaled to their own volume of CuAl2: PBEsol (510 eV, lengths × 1.0011) and RPBE (510 eV, lengths × 1.0199). Neighbours are an element's atoms up to 1.25 times as far as its nearest. A Bader charge is left out where the program warned that the basins are ill-defined. A segregation energy is a form's energy less that of the guest's lowest form in the perfect crystal, so a negative one means that the interface binds it. Whether the guest would dissolve or precipitate isn't tested.", "known_errors": "In our tests on 6 cases at interfaces, twice the area moved the lowest segregation energy by 0.04 eV on average (8% of the mean size, and at most 0.11 eV), and the change in the work of separation by 0.07 eV on average (8% of the mean size, and at most 0.18 eV). Harder searches on other potentials found a form over 0.05 eV lower, in the bulk or at the interface, in none of 20 random cases, and on the faces in 4 of 20. None of those tests had a compound wire or SiO2. An added guest in a conducting compound has many forms. ", "lab_check": "Too few measurements could be compared to pass or fail our segregation energies at interfaces. Against the only one, a loosely measured enthalpy at Al's interface with Al₂O₃, r²SCAN bound the guest too weakly, by 57% of the measured size.", "clean_interface": {"method": "r²SCAN", "surface_cells_of_wire_and_partner": [3, 15], "angle_between_their_shortest_lattice_vectors_deg": 15.0, "wire_strain_percent": 0, "partner_principal_strains_percent": [0.1, -3.7], "wire_thickness_A": 13.9, "partner_thickness_A": 9.8, "wire_atoms_in_a_full_layer": 18, "wire_atoms_added_at_the_interface": 15, "wires_outer_layers": [{"atoms": 14, "spacing_from_the_partners_first_layer_A": 1.09}], "pairs_across_the_interface": {"Al-N": {"shortest_A": 1.87, "within_2.3_A": {"pairs_per_nm2": 38.9, "mean_A": 1.99}}, "Al-Ta": {"shortest_A": 2.94, "within_3.49_A": {"pairs_per_nm2": 38.9, "mean_A": 3.05}}, "Cu-N": {"shortest_A": 3.08}, "Cu-Ta": {"shortest_A": 4.49}}, "work_of_separation_J_m2": 5.51, "parted_face": "The faces keep the interface's own arrangement or number of atoms, so they aren't both perfect.", "work_of_adhesion_against_a_perfect_face_J_m2": 4.86, "work_of_parting_one_layer_within_the_wire_J_m2": 2.47, "found_by": "learned potentials' searches over translations and the number of the wire's formula units, with the lowest forms relaxed in r²SCAN. The orientation and termination were chosen, and the interface was kept sharp.", "antisites": "The clean interface already has Cu on or near sites of the crystal's Al (2.6 to 3.1 Å from the plane) and Al on a site of the crystal's Cu (3.6 Å from the plane). Sites here are named by their atoms in the clean cell. So a guest or vacancy in such an atom's place is really on the other sublattice, and its binding includes that antisite's removal, while the other element in its place restores the crystal's order."}, "doubts": ["Some of these results are doubtful; see the notes after them."], "in_the_perfect_crystal": [{"form": "interstitial", "r²SCAN": {"nearest_site_of_the_clean_cell_A": 1.81, "guest_to_neighbours_A": {"Al": [1.92, 1.92, 1.92, 1.92]}, "guest_Voronoi_volume_A3": 10.5, "largest_move_of_the_host_A": 0.2}}], "at_the_interface": [{"form": "interstitial, with an atom or more of the host on another's site, 1.5 Å from the plane", "such_places_per_nm2": 0.93, "r²SCAN": {"site_without_the_guest": {"neighbours": "1 Cu at a mean 2.46 Å and 8 Al at a mean 2.70 Å", "Voronoi_volume_A3": 14.8}, "guest_to_the_pushed_atom_A": 3.22, "guest_off_that_site_A": 1.26, "guest_to_neighbours_A": {"Al": [1.8, 1.86, 1.89, 1.92]}, "guest_Voronoi_volume_A3": 10.0, "largest_move_of_the_host_but_for_the_pushed_atom_A": 2.42, "segregation_energy_eV": -0.73}}, {"form": "interstitial, 1.4 Å from the plane", "such_places_per_nm2": 0.93, "r²SCAN": {"nearest_site_of_the_clean_cell_A": 1.41, "guest_to_neighbours_A": {"Al": [1.8, 1.87, 1.89, 1.92]}, "guest_Voronoi_volume_A3": 9.9, "largest_move_of_the_host_A": 0.39, "segregation_energy_eV": -0.69}}, {"form": "interstitial, 1.5 Å from the plane", "such_places_per_nm2": 0.93, "r²SCAN": {"nearest_site_of_the_clean_cell_A": 1.37, "guest_to_neighbours_A": {"Al": [1.84, 1.86, 1.88, 1.94]}, "guest_Voronoi_volume_A3": 10.0, "largest_move_of_the_host_A": 0.51, "segregation_energy_eV": -0.53}}, {"form": "interstitial, 1.5 Å from the plane", "such_places_per_nm2": 0.93, "r²SCAN": {"nearest_site_of_the_clean_cell_A": 1.39, "guest_to_neighbours_A": {"Al": [1.78, 1.86, 1.88, 1.95]}, "guest_Voronoi_volume_A3": 10.1, "largest_move_of_the_host_A": 0.82, "segregation_energy_eV": -0.51}}, {"form": "interstitial, 1.4 Å from the plane", "such_places_per_nm2": 0.93, "r²SCAN": {"nearest_site_of_the_clean_cell_A": 1.34, "guest_to_neighbours_A": {"Al": [1.76, 1.85, 1.89, 1.9]}, "guest_Voronoi_volume_A3": 9.9, "largest_move_of_the_host_A": 0.47, "segregation_energy_eV": -0.37}}, {"form": "interstitial, 1.5 Å from the plane", "such_places_per_nm2": 0.93, "r²SCAN": {"nearest_site_of_the_clean_cell_A": 1.25, "guest_to_neighbours_A": {"Al": [1.84, 1.86, 1.87], "Cu": [2.07]}, "guest_Voronoi_volume_A3": 10.4, "largest_move_of_the_host_A": 0.85, "guest_Bader_charge_e": -1.71, "segregation_energy_eV": -0.27}}], "lowest_form": {"segregation_energy_eV": {"r²SCAN": -0.73, "PBEsol": -0.72, "RPBE": -0.7}, "agreement": "The methods agree on the sign. In r²SCAN, PBEsol and RPBE the interface binds the guest. They span 0.03 eV, or 4% of the largest."}, "cohesion": {"method": "The cell is parted between its two materials by 13 Å of vacuum, with a dipole correction, and relaxed. The change in the work of separation is the guest's energy on the faces less that in its lowest form at the interface (Rice and Wang's measure), so a positive one strengthens it and a negative one embrittles it. This is ideal brittle parting, with no plasticity, and it matters only as far as the guest gathers there. r²SCAN relaxed 8 forms on the faces, all but one from the potential. The two materials stay joined at the cell's second interface.", "lab_check": "This sort missed its lab check, of the sign of a guest's effect on adhesion. With the guest in the lowest form that counted on either face, r²SCAN (in some cases r²SCAN+rVV10) had the right sign in 12 of 13 cases where it lowers a measured adhesion, and in 6 of 11 where it raises one (3 of 11 before we found values on oxides' faces unsound, and stopped counting them). With the guest kept on the wire's face those were 9 of 13 and 9 of 11. Most of the measurements are loose, and a bare face can be far more reactive than a real one.", "doubts": ["Some of these results are doubtful; see the notes after them."], "with_the_guest_on_the_face_of_the_wire": {"form": "added, 0.9 Å beneath the outermost plane of the face of CuAl2, though open to the vacuum", "r²SCAN": {"guest_to_neighbours_A": {"Al": [1.83, 1.85, 1.85]}, "largest_move_of_the_host_A": 0.2, "guest_Bader_charge_e": -1.82, "change_in_work_function_eV": 0.0, "segregation_energy_eV": -0.49}, "change_in_work_of_separation_eV_per_guest": {"r²SCAN": 0.24, "PBEsol": 0.17, "RPBE": 0.11}, "at_this_coverage": {"r²SCAN": {"J_m2": 0.04, "percent_of_the_clean_work": 0.6}}, "agreement": "The methods agree on the sign. In r²SCAN, PBEsol and RPBE it raises the work of separation of the interface. They span 0.13 eV, or 54% of the largest."}, "with_the_guest_on_the_face_of_the_other_material": {"form": "added, on an atom of Ta that has come out through the N layer of the face of TaN", "r²SCAN": {"guest_to_neighbours_A": {"Ta": [1.73]}, "largest_move_of_the_host_A": 0.13, "guest_Bader_charge_e": -0.96, "change_in_work_function_eV": 1.97, "segregation_energy_eV": 0.73}, "change_in_work_of_separation_eV_per_guest": {"r²SCAN": 1.46, "PBEsol": 1.32, "RPBE": 0.73}, "at_this_coverage": {"r²SCAN": {"J_m2": 0.22, "percent_of_the_clean_work": 3.9}}, "agreement": "The methods agree on the sign. In r²SCAN, PBEsol and RPBE it raises the work of this parting, which isn't the easiest. They span 0.73 eV, or 50% of the largest."}, "notes_on_the_results": {"doubts": ["Relaxed again without the guest, the host of the form on the CuAl2 ends in another form, 0.25 eV below the clean parted cell in r²SCAN. The guest's energies there count from that host. If it takes that form only once the guest has gone, they're too high by as much.", "The host's moves on the faces count from a stored cell, which moves by up to 1.5 Å with no guest.", "Relaxed again without the guest, the host of the form on the TaN ends in another form, 1.48 eV below the clean parted cell in r²SCAN. The guest's energies there count from that host. If it takes that form only once the guest has gone, they're too high by as much.", "In r²SCAN, on the faces, the cell without the guest is magnetic, which may be an artefact.", "The clean CuAl2 parts more easily within itself, so this isn't where the joint would break, and its own atoms may also gain by staying on the other face.", "So its faces are metastable, and the value of a guest that disturbs them is unsure by up to about 1.8 eV."]}}, "structure": {"about": "The lowest form at the interface, relaxed in r²SCAN, in Å, from the guest outwards. The interface is normal to z.", "cell": [[6.001, 6.001, 0.0], [-12.001, 6.001, 0.0], [1.547, -1.258, 23.651]], "atoms": "O 0.00 0.00 0.00; Al -0.52 0.10 -1.72; Al 1.61 0.37 0.87; Al -0.44 -1.62 0.86; Al -1.22 1.17 0.90; N 0.38 1.59 1.98; N 1.19 -1.23 1.96; N -1.64 -0.44 1.98; Cu 1.63 -0.79 -2.49; Al 0.58 -2.85 -1.30; Cu -2.38 -1.77 -1.25; Al 1.89 2.24 -1.45; Al -0.99 2.86 -1.40; Al 0.71 3.21 0.87; Al -3.04 0.91 -1.29; Ta -0.03 -0.03 3.43; Al -3.24 -0.84 0.88; Al 2.34 -2.51 1.00; Cu 3.39 0.40 -1.05; N 3.18 0.76 1.99; N -0.86 -3.25 1.94; N -2.41 2.34 2.01; Al 0.78 1.35 -3.73; Al -0.44 -1.81 -3.64; Al 3.38 -2.05 -1.28; Al 3.58 2.35 0.80; Ta 1.97 1.97 3.43; Al -2.38 0.08 -3.73; Ta -2.04 -2.04 3.42; Ta -0.83 2.77 3.45; Ta 2.78 -0.84 3.44; Ta -2.83 0.75 3.45; Ta 0.76 -2.83 3.45; Al 0.43 -4.43 0.98; Al -4.04 1.97 0.96; Al 4.50 -0.55 0.85; Al -2.10 4.02 0.91; N -3.64 -2.45 1.94; N -0.45 4.37 1.96; N -4.42 0.34 1.98; N 1.91 -3.99 2.05; N 3.99 -2.06 1.99; Cu -3.49 3.34 -1.01; N 0.37 1.57 4.87; Al 3.64 0.20 -3.61; N -1.63 -0.44 4.87; N 1.17 -1.23 4.88; Cu 1.65 -0.80 -4.87; Al -4.94 -1.08 -1.40; Al 2.57 -2.89 -3.70; Cu -1.32 2.20 -4.72; Cu 2.41 -4.52 -1.64; Cu 4.47 2.22 -2.39; Al -3.35 -2.63 -3.67; Al -0.43 4.30 -3.69; Al -3.28 3.06 -3.50; Cu -5.49 1.42 -1.04; Al -0.47 0.07 -5.84; N 3.17 0.76 4.87; N -0.84 -3.24 4.87; N -2.43 2.36 4.89; Ta 4.76 1.16 3.44; Ta -4.84 -1.24 3.44; Cu 5.94 0.63 -1.15; Ta -3.63 3.55 3.47; Ta 3.57 -3.66 3.42; Al -6.12 0.02 0.89; Al 5.19 -3.32 0.90; Cu 5.86 -1.99 -1.05; N 5.99 -0.06 1.98; Ta -0.03 -0.04 6.33; N -3.25 5.10 2.03; N -5.22 3.15 2.03; Cu 4.65 -3.84 -2.36; Al -5.37 1.12 -3.56; N -3.64 -2.44 4.87; N -0.44 4.37 4.88; Cu -4.40 -0.78 -4.86; N -4.44 0.36 4.88; N 3.97 -2.04 4.89; N 1.96 -4.04 4.88; Al 0.71 -2.93 -5.91; Al 2.65 1.22 -6.02; Ta 5.58 -1.65 3.47; Ta -5.63 1.56 3.47; Al 5.54 -1.79 -3.55; Al 0.71 3.22 -6.00; Ta 1.97 1.96 6.33; Al -2.47 -1.88 -6.19; Al -3.44 1.34 -5.87; Ta -2.03 -2.04 6.31; Ta -0.83 2.76 6.34; Ta 2.77 -0.85 6.34; Ta -2.83 0.76 6.33; Ta 0.77 -2.84 6.34; Cu 4.59 2.21 -4.86; Al 3.70 -1.76 -5.98; Al 7.25 -1.28 0.89; Cu 1.72 -0.88 -7.22; N -7.18 1.18 2.04; Al 6.56 1.25 -3.58; Al -2.32 4.22 -5.95; Cu -1.31 2.30 -7.19; Cu -7.52 -0.57 -1.42; Cu 4.62 -3.80 -4.84; N 5.97 -0.04 4.89; N -3.24 5.17 4.88; N -5.24 3.17 4.91; N -1.64 -0.43 7.74; N 0.37 1.56 7.77; N 1.15 -1.22 7.75; Al 2.56 -4.79 -5.89; Ta 4.78 1.15 6.34; Al 7.72 -0.78 -2.14; Ta -4.84 -1.24 6.33; Al 0.80 1.29 -7.97; Al 5.61 0.10 -5.89; Ta -3.63 3.56 6.36; Ta 3.57 -3.64 6.36; Cu -4.37 5.16 -4.69; Al -2.11 0.18 -7.97; Al -0.39 -1.83 -8.08; Ta 7.59 0.36 3.42; Ta -7.65 -0.42 3.41; N 3.17 0.76 7.76; N -0.84 -3.24 7.75; N -2.43 2.37 7.77; Al -5.33 3.16 -5.81; Ta 5.57 -1.64 6.36; Cu -4.42 -0.62 -7.38; Ta -5.64 1.56 6.35; Al -6.41 0.19 -6.01; N -7.24 1.16 4.88; Cu 4.70 2.03 -7.27; N -3.65 -2.44 7.74; N -0.44 4.36 7.76; N -4.44 0.36 7.75; N 3.98 -2.05 7.79; N 1.96 -4.04 7.79; Al -8.31 0.23 -3.67; Ta -0.07 -0.02 9.27; Al 3.52 0.36 -8.76; Al 2.88 -2.53 -8.68; Al -0.28 4.12 -8.63; Ta -2.05 -2.03 9.16; Ta 2.00 1.95 9.23; Ta -2.85 0.77 9.18; Ta 2.77 -0.86 9.21; Ta 0.74 -2.79 9.23; Ta -0.82 2.74 9.25; Cu 1.40 -0.59 -9.65; Cu -4.37 5.02 -7.22; N 5.97 -0.03 7.79; Al -5.07 1.74 -8.25; Ta 7.57 0.36 6.35; Cu -0.89 1.82 -9.69; Ta -7.64 -0.44 6.34; Al -2.92 3.36 -8.99; Al 5.49 -1.62 -8.32; Al -3.58 -1.74 -9.37; N 4.76 -4.83 7.79; Cu 1.76 1.97 -10.06; Al -1.12 -0.65 -10.32; Cu -1.74 -3.40 -9.68; Ta 4.74 1.17 9.25; Ta -4.82 -1.24 9.22; Cu -3.25 0.94 -10.00; Cu -7.34 2.28 -7.24; Ta -3.64 3.54 9.26; Ta 3.57 -3.65 9.32; N 1.15 -1.17 10.55; N 6.77 -2.83 7.79; Al 0.67 -3.00 -10.25; Al 6.87 1.23 -8.12; N -1.72 -0.44 10.57; N 0.45 1.59 10.65; Ta -5.62 1.58 9.26; Ta 5.59 -1.65 9.30; N -0.90 -3.18 10.59; N 3.15 0.68 10.63; N -2.43 2.32 10.65; Cu 2.42 -4.71 -10.03; N -3.61 -2.44 10.59; N 1.85 -4.01 10.57; N -4.41 0.37 10.61; N 3.98 -1.99 10.61; Cu -5.49 0.03 -10.13; N -0.42 4.36 10.67; Al -8.31 0.17 -8.05; Cu -1.88 5.39 -10.16; Al 1.50 0.32 11.63; N 8.76 -0.83 7.79; Cu 2.93 -2.67 -11.25; Cu -4.63 5.13 -9.76; Ta 7.58 0.36 9.27; Ta -7.64 -0.43 9.25; Al -2.05 -2.01 11.73; Al 0.87 3.17 11.64; Al -2.83 0.74 11.76; Cu 2.34 -2.46 11.78; Cu -7.19 2.11 -9.71; Al 0.25 -4.23 11.61; N 5.99 -0.01 10.82; Al -2.08 3.89 11.65; Al 4.33 -0.50 11.68; Al 5.42 -1.92 -11.20; N 4.82 -4.87 10.61; N 6.78 -2.82 10.60; Al -5.97 0.04 11.65; Al 6.06 0.69 -11.59; N 8.80 -0.88 10.63"}, "notes_on_the_results": {"doubts": ["The clean interface is only metastable. "]}, "run_times": ["relaxations with the learned potential PET-MAD, which propose the guest's sites, 4 runs (96 to 210 atoms): 210 to 1,464 s each on 16 vCPUs (AMD EPYC, Intel Xeon).", "r²SCAN relaxation, 2 runs (96 to 97 atoms): 90 to 100 s each on 8 vCPUs (AMD EPYC).", "r²SCAN single point, with a search for lower electronic states, in the DFT code, 2 runs (96 to 97 atoms): 303 to 489 s each on 8 vCPUs (AMD EPYC).", "PBEsol stresses of the perfect crystal, for its lattice, in the DFT code (6 atoms): 51 s on 16 vCPUs (AMD EPYC).", "PBEsol single point, with a search for lower electronic states, in the DFT code, 2 runs (96 to 97 atoms): 140 to 204 s each on 8 vCPUs (AMD EPYC).", "RPBE stresses of the perfect crystal, for its lattice, in the DFT code (6 atoms): 49 s on 16 vCPUs (AMD EPYC).", "RPBE single point, with a search for lower electronic states, in the DFT code, 2 runs (96 to 97 atoms): 136 to 281 s each on 8 vCPUs (AMD EPYC).", "r²SCAN relaxation, 3 runs (210 to 211 atoms): 16 to 17 s each on one H200.", "r²SCAN relaxation, 14 runs (210 to 211 atoms): 290 to 2,316 s each on 16 vCPUs (AMD EPYC, AMD EPYC 9R45, Intel Xeon, Intel Xeon 6975P-C).", "r²SCAN single point, with a search for lower electronic states, in the DFT code, in which at least one calculation stopped for want of memory (210 atoms): 1,554 s on 16 vCPUs (AMD EPYC).", "r²SCAN single point, with a search for lower electronic states, in the DFT code, 3 runs (210 to 211 atoms): 59 to 166 s each on one H200.", "r²SCAN relaxation, 17 runs (210 to 211 atoms): 18 to 83 s each on one H100.", "r²SCAN single point, with a search for lower electronic states, in the DFT code, 9 runs (210 to 211 atoms): 64 to 350 s each on one H100.", "PBEsol single point, with a search for lower electronic states, in the DFT code, 5 runs (210 to 211 atoms): 37 to 76 s each on one H100.", "PBEsol single point, with a search for lower electronic states, in the DFT code (210 atoms): 612 s on 16 vCPUs (AMD EPYC).", "RPBE single point, with a search for lower electronic states, in the DFT code, 4 runs (210 to 211 atoms): 34 to 83 s each on one H100.", "RPBE single point, with a search for lower electronic states, in the DFT code, in which at least one calculation stopped for want of memory (210 atoms): 792 s on 16 vCPUs (AMD EPYC).", "RPBE single point, with a search for lower electronic states, in the DFT code, 2 runs (210 atoms): 31 to 68 s each on one H200.", "RPBE single point, with a search for lower electronic states, in the DFT code (211 atoms): 1,107 s on 32 vCPUs (AMD EPYC).", "RPBE single point, with a search for lower electronic states, in the DFT code, in which at least one calculation stopped for want of memory: 869 s on 32 vCPUs (Intel Xeon).", "PBEsol single point, with a search for lower electronic states, in the DFT code (210 atoms): 63 s on one H200."]}